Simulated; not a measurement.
{"formula": "Pr2Fe12P7", "space_group": "P3", "property": "altermagnetism and spin splitting", "method": {"name": "r²SCAN", "program": "our DFT code", "known_error": "Its classing of a given order agreed with a second analysis for all 137 antiferromagnets in our tests, so it is as sure as the calculated order and structure."}, "notes": ["These values belong to the calculated collinear order, which may well not be the real one, and another order would have others.", "The class leaves out the moments of the 4f electrons that are held in the core, and so holds only while those have no order of their own.", "The remaining notes are on the crystal's structure and ground state.", "Pr is calculated as trivalent, with its 4f electrons held in the core, so their moment and levels are left out. Its PAW file is pslibrary's, regenerated with an added f projector that was set by agreement with VASP.", "r²SCAN puts the magnetic metals Cr, Fe and Co too low in energy beside many of their compounds, so one that has been made can seem unstable, most of all where that element is among its competing phases.", "A non-collinear magnetic order, of which none was calculated, may be lower.", "r²SCAN can give a metal moments that are too large, or that the real one lacks, and can choose the wrong order."], "values": {"is_altermagnet_without_4f_moments": false, "largest_spin_moment_within_a_sphere_without_4f_moments_μB": 2.71}, "structure": {"cell": {"a": 9.314, "c": 3.739}, "sites": [["Pr", "1a", 0, 0, 0], ["Pr", "1b", "1/3", "2/3", 0.4932], ["Fe", "3d", 0.042, 0.7562, 0.4827], ["Fe", "3d", 0.0897, 0.3774, 0.0065], ["Fe", "3d", 0.4625, 0.248, 0.9227], ["Fe", "3d", 0.5118, 0.0599, 0.4659], ["P", "1c", "2/3", "1/3", 0.4015], ["P", "3d", 0.0714, 0.6283, 0.9807], ["P", "3d", 0.2565, 0.0365, 0.5065]], "relaxed_in": "r²SCAN", "starting_structure": "a calculated one from the Materials Project"}, "ground_state": {"method": "r²SCAN", "program": "our DFT code", "energy_above_hull_meV_per_atom": 84, "magnetic_order_without_4f_moments": "antiferromagnetic"}, "notes_on_the_results": {"notes": ["In the calculated order, spins are parallel out to 2.68 Å, and opposed in all of the Fe2–Fe4 pairs at 2.73 Å and in all of the Fe2–Fe3 pairs at 2.74 Å. An element's sites are numbered as they come in the structure. The real crystal's pattern can be another.", "It isn't an altermagnet, since a translation takes one spin's atoms to the other's, which makes the two spins' bands the same at every k-point. None of the orders that were searched is one.", "The remaining notes are on the crystal's structure and ground state.", "The crystal's relaxation began in space group P-6 with 21 atoms in the primitive cell, and didn't keep that symmetry."]}}